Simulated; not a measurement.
{"formula": "CrTiBr6", "space_group": "C2/c", "property": "magnetic ground state among collinear orders", "method": {"name": "r²SCAN+U+rVV10 (U = 1 eV on Cr and 1.4 eV on Ti)", "program": "dft", "known_error": "On oxides and halides with a U in our tests, it told rightly whether a magnet has a net moment or is an antiferromagnet in 158 of 184, missed measured ordered moments by 0.3 μB on average, and gave an order to 10 of 11 that really have none. Its competing phases and elements may have used any of our builds. Put on one zero, their energies agreed within 0.13 meV per atom in nine of ten, but about one magnetic run in fifty ended in another state."}, "notes": ["The moments are spins alone, and a site's is that within a sphere whose radius is about 0.4 of its atom's shortest bond.", "A label such as Br3 counts that element's sites, in the structure's order.", "The crystal's structure is within 0.1 Å of space group P-31c.", "In our tests on five chlorides and bromides, the gap in r²SCAN with a U was up to 1.5 eV too narrow.", "With a U, an order of the d orbitals can distort a crystal far more than it really does."], "caution": "Some of these results are doubtful; see the notes after them.", "values": {"magnetic_order": "antiferromagnetic", "kind_of_order_is_decided_in_this_method": false, "net_moment_μB_per_formula_unit": 0.0, "site_moments_μB": {"Cr": [2.91, -2.91], "Ti": [0.87, -0.87], "Br3": [0.04, -0.04], "Br2": [0.03, -0.03]}, "list_of_orders": [{"order": "spins opposed in none of the Cr–Ti pairs at 3.72 Å, all at 3.75 Å and all of the Cr–Cr pairs at 6.18 Å", "energy_meV_per_magnetic_atom": -1.0}, {"order": "spins opposed in none of the Cr–Ti pairs at 3.72 Å, all at 3.75 Å and half of the Cr–Cr pairs at 6.18 Å", "energy_meV_per_magnetic_atom": -0.9}, {"order": "spins opposed in none of the Cr–Ti pairs at 3.72 Å, all at 3.75 Å and none of the Cr–Cr pairs at 6.18 Å", "energy_meV_per_magnetic_atom": -0.9}, {"order": "parallel spins", "energy_meV_per_magnetic_atom": 0}, {"order": "the ground state's order (spins opposed in half of the Cr–Ti pairs at 3.72 Å, none at 3.75 Å and all of the Cr–Cr pairs at 6.18 Å)", "energy_meV_per_magnetic_atom": 5.1}, {"order": "spins opposed in all of the Cr–Ti pairs at 3.72 Å, all at 3.75 Å and all of the Cr–Cr pairs at 6.18 Å", "energy_meV_per_magnetic_atom": 8.9}, {"order": "Cr opposed to Ti (spins opposed in all of the Cr–Ti pairs at 3.72 Å, all at 3.75 Å and none of the Cr–Cr pairs at 6.18 Å)", "energy_meV_per_magnetic_atom": 9.4}]}, "structure": {"cell": {"a": 6.452, "b": 11.166, "c": 12.356, "beta": 90.22}, "sites": [["Cr", "4e", 0, 0.0022, 0.25], ["Ti", "4e", 0, 0.6673, 0.25], ["Br", "8f", 0.1498, 0.1614, 0.8675], ["Br", "8f", 0.17, 0.1556, 0.3692], ["Br", "8f", 0.1814, 0.4911, 0.8678]], "relaxed_in": "r²SCAN+U+rVV10 (U = 1 eV on Cr and 1.4 eV on Ti)", "starting_structure": "a calculated one, made by putting other elements into a structure from the Materials Project or the Crystallography Open Database and relaxing it with the learned potential PET-OMat"}, "ground_state": {"method": "r²SCAN+U+rVV10", "program": "dft", "energy_above_hull_meV_per_atom": 6}, "notes_on_the_results": {"notes": ["The lowest orders lie so close that the rougher and the final runs rank them differently, so the kind of order isn't decided.", "By their coarse meshes of k-points, the list's energies can be several meV off.", "The crystal's relaxation began in space group P-31c with 16 atoms in the primitive cell, and didn't keep that symmetry.", "Spins are parallel out to 3.72 Å, and opposed in all of the Cr–Ti pairs at 3.74 Å. The spins form (011) layers 1.4 Å apart, three up and three down.", "This is the lowest state found from 24 collinear starts. The list's distances and energies, per Cr or Ti atom, are from rougher runs with fewer k-points, on the structure relaxed from parallel spins. With the two compared states relaxed and with the full k-points, this state lies 1.0 meV per Cr or Ti atom below parallel spins. The list leaves out further states, from +0.1 up.", "The electrons with a U may settle in several states, and this is the lowest that a search found in this cell. The orbitals with a U have less symmetry than the starting structure, and the atoms were free to follow."]}}